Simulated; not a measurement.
{"material": "amorphous SiO₂/largely crystalline HfO₂ with an oxide layer of 50% In and 50% Na", "family": "dipole layers between amorphous silica and largely crystalline hafnia", "design": {"dopant": "Na", "codopant": "In", "share": 50}, "added_cations_1e14_per_cm2": {"In": 3.63, "Na": 3.63}, "method": "Learned potentials made this structure. NEP89 quenched the two films, and PET-MAD relaxed them, and then, with every mass set to 25 u, melted the middle of the stack at 5000 K, held it at 3200 K for 4.5 ps, cooled it to 1400 K in 9 ps and then to 100 K, and relaxed it. r²SCAN at 500 eV (PAW, Γ point, dipole correction) then relaxed it for up to 12 steps, towards 0.12 eV/Å. Atoms tagged 0 stayed where the potentials put them, and those tagged 2 moved as one body. The undoped stacks' and crystalline oxides' values were calculated beforehand in the DFT code, with the same PAW files. A threshold shift is the vacuum step of a blank, which is the same stack with a layer of HfO₂, less this stack's.", "check_against_measurements": "This method missed its check: for six elements, differences between mean shifts were 0.32 V off, where 0.25 was allowed and predicting no change gives 0.44. That supports a large change's direction, and not its size. The other quantities are unchecked. No measured shift was compared for In. No measured shift was compared for Na.", "limits": "There is no silicon channel, gate metal or fixed charge, and the layer was put at the interface by hand. The potentials have no explicit long-range electrostatics. PET-MAD's energies favour large dipoles more than r²SCAN's do, so it probably exaggerates differences between layers. The slab's free faces can set its gap. The melt's height is fixed by an assumed volume for each oxide, which the added thickness mostly repeats.", "note": "This is one small glass. Its step scatters from glass to glass by 0.6 to 1.2 V, depending on the layer, so only the mean of many is a prediction. A state's shares are as the DFT code divides it among the atoms, and another division would give other shares.", "zero_of_the_shifts": "The blank only adds HfO₂ to HfO₂, which should shift nothing, yet its vacuum step lies 0.26 ± 0.05 V from that of the stack with no layer, for an unknown cause. So the zero of these shifts is unsure by about that much, and those from the blank were mostly more negative than the measured ones.", "threshold_shift_of_all_cells_V": {"mean": -0.918, "standard_error": 0.085, "cells": 128, "mean_from_the_stack_with_no_layer": -0.653}, "r2SCAN": {"vacuum_step_hafnia_less_silica_eV": -0.948, "slab_gap_eV": 3.219, "highest_filled_state_shares": {"Si": 0.0, "O": 0.96, "Hf": 0.04, "In": 0.0, "Na": 0.0}, "lowest_empty_state_shares": {"Si": 0.02, "O": 0.54, "Hf": 0.03, "In": 0.37, "Na": 0.04}, "threshold_shift_V": -0.592, "largest_force_left_eV_per_angstrom": 0.106, "dopants": {"In": {"effective_coordination_number": 4.28, "oxygen_bond_angstrom": 2.085, "share_of_its_oxygens_on_Si": 0.38, "share_of_its_oxygens_on_Hf": 0.62}, "Na": {"effective_coordination_number": 4.76, "oxygen_bond_angstrom": 2.43, "share_of_its_oxygens_on_Si": 0.5, "share_of_its_oxygens_on_Hf": 0.44}}, "Si_O_Si_bridges": 44, "oxygens_on_one_Si": 8, "O_O_bonds": 0}, "structure_from_the_learned_potentials": {"cell_angstrom": [10.5, 10.5, 29.0], "elements": "Si O Si O O O O Si Si Si O Si Si O O O O O Si O O O Si Si O O Si O O Si Si O Si O O O O O Si O O Si O O O O O Si Si O O O O Si Si O O O O O O Si Si O O O O Si O Si O O O Hf Hf O Hf Hf O Hf Hf O O O O O O O O O Hf Hf Hf O O O O O O O Hf Hf Hf Hf O O O O Hf O O O Hf O O Hf O O O O O Hf O O O O O Hf O O O O Hf O Hf Hf Hf Hf O O O O O Hf In O Na O O O Na O O In In Na O Na O In", "tags": "1111100100001101100111010101011000010011100001010010110000011100101110112221112112112111112221111212111212121111121222121121221211121111121112211111111111111111", "positions_angstrom": [[6.332, 7.014, 9.645], [7.411, 9.14, 11.87], [0.554, 3.82, 10.575], [3.218, 1.519, 12.17], [7.155, 0.473, 9.853], [4.228, 0.771, 6.12], [3.615, 0.023, 8.474], [0.026, 6.678, 10.274], [8.544, 1.323, 6.236], [1.654, 8.799, 6.74], [7.317, 7.693, 6.217], [6.32, 3.353, 6.272], [8.254, 4.189, 14.342], [7.028, 3.18, 10.425], [10.498, 6.438, 8.661], [6.964, 6.627, 11.109], [9.301, 7.684, 10.686], [3.289, 8.769, 6.571], [4.272, 9.977, 7.089], [6.36, 8.622, 9.596], [0.354, 0.938, 12.313], [7.76, 5.403, 15.36], [1.027, 1.058, 5.951], [5.832, 3.054, 9.298], [3.034, 5.487, 8.137], [4.717, 2.063, 9.963], [7.544, 6.204, 6.86], [1.296, 7.236, 11.114], [8.376, 9.32, 8.1], [4.647, 1.378, 11.409], [7.13, 2.77, 11.994], [3.107, 3.1, 7.246], [0.102, 6.146, 7.081], [7.594, 2.522, 5.687], [7.888, 10.376, 5.82], [8.371, 1.686, 12.184], [9.104, 5.886, 6.552], [1.35, 9.315, 8.282], [1.906, 0.573, 11.842], [9.606, 0.12, 10.21], [10.2, 5.172, 10.766], [2.081, 4.222, 7.781], [1.308, 1.248, 7.557], [0.946, 4.78, 6.774], [2.177, 1.953, 5.173], [9.956, 2.64, 10.341], [8.712, 1.345, 7.88], [6.476, 9.757, 10.696], [7.343, 9.203, 6.82], [6.665, 4.953, 6.279], [5.713, 2.065, 12.42], [1.139, 9.95, 5.693], [5.072, 10.295, 11.342], [3.969, 5.477, 9.462], [8.544, 0.18, 9.004], [5.803, 9.532, 7.212], [6.145, 2.661, 7.75], [0.892, 7.412, 6.432], [7.179, 6.339, 8.438], [8.542, 2.81, 15.142], [1.436, 3.752, 9.207], [9.681, 1.375, 11.252], [2.012, 0.276, 8.668], [4.918, 3.121, 5.435], [3.322, 5.116, 10.864], [10.025, 1.533, 5.591], [1.809, 0.629, 10.22], [8.09, 7.621, 11.787], [5.217, 4.506, 9.164], [3.613, 2.255, 5.946], [4.724, 6.896, 9.557], [8.706, 7.362, 13.21], [2.072, 9.589, 21.978], [9.078, 7.918, 23.108], [0.339, 5.481, 21.5], [0.229, 6.128, 19.504], [9.047, 2.586, 20.878], [7.16, 5.64, 17.463], [9.088, 4.492, 22.006], [3.946, 3.862, 18.299], [7.56, 0.049, 18.867], [7.329, 6.673, 23.236], [7.571, 6.077, 19.493], [7.254, 1.094, 17.089], [5.576, 1.526, 22.683], [7.366, 8.719, 19.865], [7.185, 0.996, 20.688], [9.177, 6.785, 17.392], [10.31, 0.749, 16.527], [8.691, 4.215, 17.726], [3.819, 0.19, 22.515], [7.32, 0.19, 22.527], [5.576, 7.926, 23.102], [3.43, 8.694, 19.374], [3.796, 3.597, 20.429], [3.992, 6.118, 19.53], [4.341, 0.442, 15.227], [3.831, 9.112, 23.818], [1.509, 7.49, 17.24], [9.079, 1.522, 22.699], [9.042, 7.643, 19.31], [1.694, 1.769, 16.809], [2.134, 10.318, 19.528], [3.839, 5.484, 21.499], [2.2, 5.021, 18.069], [2.078, 1.526, 22.681], [8.967, 1.651, 19.051], [2.067, 7.019, 21.302], [5.448, 8.048, 19.337], [3.615, 0.847, 20.66], [5.294, 2.313, 18.88], [2.198, 1.954, 18.899], [2.022, 2.58, 20.91], [5.589, 4.498, 21.996], [6.054, 7.312, 17.654], [0.318, 0.188, 22.526], [5.569, 7.018, 21.296], [3.828, 6.671, 23.239], [2.202, 9.728, 12.644], [0.324, 9.108, 23.827], [3.634, 2.576, 16.728], [0.286, 9.191, 17.061], [7.318, 9.111, 23.827], [2.013, 10.311, 17.461], [2.088, 4.496, 21.997], [0.329, 6.667, 23.245], [7.332, 3.553, 20.525], [7.344, 5.482, 21.498], [0.292, 3.532, 20.473], [5.486, 4.634, 17.394], [10.326, 8.653, 15.206], [5.578, 9.591, 21.966], [8.95, 2.286, 17.102], [9.023, 9.355, 18.085], [0.997, 4.013, 13.957], [0.161, 5.13, 17.574], [5.617, 2.573, 20.859], [2.075, 7.921, 23.107], [5.621, 9.982, 18.488], [9.607, 4.697, 13.631], [0.62, 0.85, 20.656], [9.081, 7.015, 21.3], [9.072, 9.585, 21.981], [2.15, 7.079, 19.084], [5.121, 1.004, 17.113], [0.368, 3.153, 17.272], [9.62, 0.754, 14.365], [3.693, 7.547, 13.796], [7.219, 3.934, 13.099], [0.482, 5.418, 15.628], [3.921, 2.65, 14.313], [1.545, 2.35, 14.85], [0.699, 8.77, 19.327], [9.434, 6.786, 15.046], [2.834, 6.428, 12.309], [0.245, 8.589, 12.731], [1.226, 3.518, 12.002], [2.784, 6.382, 15.683], [2.624, 5.043, 13.853], [3.765, 9.498, 14.019]]}, "structure_after_r2SCAN": {"cell_angstrom": [10.5, 10.5, 29.0], "elements": "Si O Si O O O O Si Si Si O Si Si O O O O O Si O O O Si Si O O Si O O Si Si O Si O O O O O Si O O Si O O O O O Si Si O O O O Si Si O O O O O O Si Si O O O O Si O Si O O O Hf Hf O Hf Hf O Hf Hf O O O O O O O O O Hf Hf Hf O O O O O O O Hf Hf Hf Hf O O O O Hf O O O Hf O O Hf O O O O O Hf O O O O O Hf O O O O Hf O Hf Hf Hf Hf O O O O O Hf In O Na O O O Na O O In In Na O Na O In", "tags": "1111100100001101100111010101011000010011100001010010110000011100101110112221112112112111112221111212111212121111121222121121221211121111121112211111111111111111", "positions_angstrom": [[6.321, 7.004, 9.643], [7.411, 9.127, 11.852], [0.524, 3.768, 10.523], [3.242, 1.522, 12.14], [7.15, 0.464, 9.841], [4.228, 0.771, 6.12], [3.615, 0.023, 8.474], [0.009, 6.61, 10.276], [8.544, 1.323, 6.236], [1.654, 8.799, 6.74], [7.317, 7.693, 6.217], [6.32, 3.353, 6.272], [8.403, 4.101, 14.183], [7.06, 3.154, 10.369], [10.498, 6.438, 8.661], [6.949, 6.614, 11.101], [9.314, 7.642, 10.714], [3.289, 8.769, 6.571], [4.272, 9.977, 7.089], [6.347, 8.612, 9.582], [0.364, 0.871, 12.313], [7.884, 5.274, 15.216], [1.027, 1.058, 5.951], [5.839, 3.061, 9.283], [3.034, 5.487, 8.137], [4.717, 2.079, 9.94], [7.544, 6.204, 6.86], [1.303, 7.111, 11.107], [8.376, 9.32, 8.1], [4.657, 1.378, 11.377], [7.172, 2.718, 11.925], [3.107, 3.1, 7.246], [0.102, 6.146, 7.081], [7.594, 2.522, 5.687], [7.888, 10.376, 5.82], [8.376, 1.606, 12.134], [9.104, 5.886, 6.552], [1.35, 9.315, 8.282], [1.931, 0.573, 11.832], [9.612, 0.064, 10.196], [10.139, 5.098, 10.702], [2.081, 4.222, 7.781], [1.308, 1.248, 7.557], [0.946, 4.78, 6.774], [2.177, 1.953, 5.173], [9.945, 2.572, 10.304], [8.712, 1.345, 7.88], [6.481, 9.743, 10.679], [7.343, 9.203, 6.82], [6.665, 4.953, 6.279], [5.748, 2.047, 12.367], [1.139, 9.95, 5.693], [5.071, 10.282, 11.327], [3.995, 5.454, 9.436], [8.544, 0.18, 9.004], [5.803, 9.532, 7.212], [6.145, 2.661, 7.75], [0.892, 7.412, 6.432], [7.179, 6.339, 8.438], [8.728, 2.704, 14.931], [1.416, 3.722, 9.17], [9.712, 1.315, 11.238], [2.012, 0.276, 8.668], [4.918, 3.121, 5.435], [3.363, 4.996, 10.81], [10.025, 1.533, 5.591], [1.803, 0.661, 10.208], [8.077, 7.596, 11.784], [5.268, 4.528, 9.114], [3.613, 2.255, 5.946], [4.709, 6.889, 9.582], [8.635, 7.347, 13.228], [2.26, 9.402, 21.726], [9.266, 7.73, 22.857], [0.527, 5.294, 21.248], [0.414, 5.968, 19.266], [9.231, 2.402, 20.632], [7.31, 5.456, 17.26], [9.275, 4.304, 21.754], [4.11, 3.686, 18.08], [7.738, -0.128, 18.615], [7.516, 6.485, 22.984], [7.74, 5.918, 19.26], [7.477, 0.899, 16.812], [5.764, 1.338, 22.431], [7.545, 8.555, 19.624], [7.372, 0.813, 20.443], [9.359, 6.621, 17.183], [10.505, 0.586, 16.276], [8.863, 4.038, 17.532], [4.007, 0.003, 22.264], [7.508, 0.002, 22.275], [5.763, 7.739, 22.85], [3.618, 8.519, 19.15], [3.987, 3.412, 20.197], [4.184, 5.926, 19.277], [4.63, 0.34, 14.956], [4.018, 8.925, 23.567], [1.75, 7.374, 16.998], [9.266, 1.334, 22.447], [9.226, 7.489, 19.078], [1.879, 1.602, 16.578], [2.335, 10.146, 19.29], [4.027, 5.297, 21.247], [2.371, 4.854, 17.85], [2.265, 1.338, 22.429], [9.149, 1.464, 18.809], [2.255, 6.831, 21.05], [5.634, 7.878, 19.095], [3.811, 0.667, 20.412], [5.489, 2.131, 18.633], [2.395, 1.8, 18.662], [2.205, 2.402, 20.666], [5.777, 4.311, 21.744], [6.214, 7.134, 17.411], [0.505, 0.0, 22.274], [5.757, 6.83, 21.044], [4.016, 6.483, 22.987], [2.283, 9.697, 12.554], [0.512, 8.92, 23.575], [3.81, 2.422, 16.504], [0.49, 9.051, 16.836], [7.506, 8.923, 23.575], [2.224, 10.15, 17.225], [2.276, 4.308, 21.745], [0.517, 6.479, 22.994], [7.522, 3.369, 20.277], [7.531, 5.295, 21.246], [0.476, 3.359, 20.211], [5.662, 4.434, 17.172], [10.51, 8.506, 14.993], [5.765, 9.403, 21.715], [9.149, 2.128, 16.884], [9.214, 9.19, 17.85], [1.137, 3.911, 13.867], [0.326, 4.935, 17.395], [5.807, 2.38, 20.614], [2.262, 7.734, 22.855], [5.805, 9.802, 18.215], [9.738, 4.677, 13.488], [0.81, 0.673, 20.408], [9.269, 6.827, 21.049], [9.26, 9.398, 21.729], [2.342, 6.907, 18.832], [5.337, 0.861, 16.859], [0.551, 2.981, 17.056], [9.325, 0.401, 14.262], [3.88, 7.486, 13.578], [7.312, 3.903, 12.988], [0.643, 5.29, 15.473], [4.11, 2.66, 14.193], [1.767, 2.236, 14.652], [0.889, 8.602, 19.08], [9.586, 6.652, 14.907], [2.911, 6.329, 12.228], [0.317, 8.547, 12.638], [1.253, 3.448, 11.906], [3.06, 6.284, 15.51], [2.777, 4.914, 13.744], [3.981, 9.437, 13.754]]}, "run_times": ["melt and quench of 2 cells with the learned potential PET-MAD, 64 runs (160 atoms): 1,886 to 6,805 s each on 4 vCPUs (AMD EPYC, Intel Xeon).", "r²SCAN relaxation, 128 runs (160 atoms): 115 to 591 s each on 16 vCPUs (AMD EPYC, Intel Xeon).", "HSE06 single point, 4 runs (160 atoms): 429 to 851 s each on 16 vCPUs (AMD EPYC, Intel Xeon)."]}